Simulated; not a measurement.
{"formula": "HgCd2Se2S", "space_group": "Cmc2_1", "property": "point defect", "of": {"defect": "Li on Hg's site"}, "method": {"name": "DD-RSH-CAM supercell at one k-point, with the atoms held where r²SCAN+rVV10 left them after a search in PBEsol, and corrected for its size", "program": "VASP 6.6.1, with our DFT code for the band gap and the permittivities, and pydefect 0.10.1 for the correction", "known_error": "Four deep acceptors' levels were 0.4 to 1.2 eV deeper than measured."}, "notes": ["Charges from +1 to −1 were calculated, in a supercell of 48 atoms whose images lie 10.2 Å apart. There, at one mean-value k-point, away from Γ, VASP relaxed ten defect structures with PBEsol, and then, with r²SCAN+rVV10, the best at each charge that the defect held. A relaxation stops, often at its first step in the second functional, once it is predicted to gain under 4 meV more in the first or 8 meV in the second, and that gain is counted. One that runs out of steps may have up to 50 meV left. The size correction (after Kumagai and Oba) uses a static permittivity of 11.9 to 12.7 by axis.", "This Li has no valence electron left to give once the defect's charge is −1, so at +1 the further holes are on the host's atoms. Only the nearest neighbours are listed, so longer bonds may be left out.", "The remaining notes are on the crystal's structure and ground state.", "Without spin–orbit coupling, a narrow gap in r²SCAN+rVV10 of a compound of Sb, Te, Hg or Tl can be too wide as well as too narrow."], "caution": "Some of these results are doubtful; see the notes after them.", "structure": {"cell": {"a": 12.792, "b": 7.381, "c": 6.971}, "sites": [["Hg", "4a", 0, 0.1589, 0], ["Cd", "8b", 0.162, 0.328, 0.4823], ["Se", "8b", 0.166, 0.3331, 0.8616], ["S", "4a", 0, 0.1644, 0.3664]], "relaxed_in": "r²SCAN+rVV10", "starting_structure": "a calculated one from the Alexandria database"}, "values": {"host_band_gap_eV": 1.59, "stable_charges": [1, -1], "further_charges_may_be_stable": true, "transition_levels": [{"charges": "+1/-1", "above_valence_band_eV": 0.11, "below_conduction_band_eV": 1.48}]}, "ground_state": {"method": "r²SCAN+rVV10", "program": "our DFT code", "energy_above_hull_meV_per_atom": 29, "magnetic_order": "none"}, "notes_on_the_results": {"notes": ["VASP then ran DD-RSH-CAM on three of the defect's structures and on the perfect cell, with the atoms held. Those are the states that were stable in r²SCAN or might become so, and the hybrid hasn't tested any other charge. The valence-band top is the perfect cell's highest level, moved by r²SCAN's step from its k-point to the true top, and the gap of 1.6 eV is DD-RSH-CAM's by our DFT code. These values leave out spin–orbit coupling, which narrows the ground state's gap by 0.07 eV. DD-RSH-CAM's share of exact exchange falls from 100% at short range to 14% at long range, which is the inverse of the crystal's electronic permittivity, and is half way between at 0.4 Å.", "As the Fermi level rises through the gap, the defect's charge goes from +1 to −1. (+1/−1) lies 0.11 eV above the valence-band top and 1.48 eV below the conduction-band bottom. It takes more than one electron at once, but there the charge 0 lies 0.07 eV higher by a hydrogen-like estimate, so near that a negative U isn't shown.", "Counting from the valence-band top, the study from r²SCAN+rVV10's energies, in HSE06's gap of 1.2 eV, has (0/−1) shallow, about 0.04 eV from the valence-band top by a hydrogen-like model.", "At a charge of −1, it has 2 S at 2.44 Å and 2 Se at 2.56 Å, where Hg had 2 S at 2.56 Å and 2 Se at 2.66 Å. At a charge of +1, it has 2 S at 2.33 to 2.43 Å and 2 Se at 2.37 Å, where Hg had 2 S at 2.56 Å and 2 Se at 2.66 Å, and lies 0.6 Å off the site, and one S atom has moved 1.2 Å towards the defect's site, and two S have formed a bond of 2.12 Å.", "In DD-RSH-CAM some of the charge is in a band at a charge of 0, so that state is left out.", "These further numbers aren't settled. A state at a charge of 0 isn't counted, since some of the charge is in a band. If it is counted, then by DD-RSH-CAM's own states, at +1, 0 and −1, (0/−1) lies 0.24 eV above the valence-band top. The energy of so spread a hole depends on the cell. At its one k-point, the perfect crystal's highest filled level lies 0.14 eV below the valence-band top, and the hole gains up to 0.23 eV by exchange with itself.", "A charge of 0 came out stable in r²SCAN, and here its energy is only an estimate, so the level that skips it may be false.", "The level (+1/−1) lies so near the valence-band top that the charge +1 may not be stable."]}, "run_times": {"this_property": ["Our DFT code, r²SCAN DFPT permittivity and Born charges with their ground state (12 atoms, 120 k-points, further k-points of its own for the field's response): 2.1 min on 16 vCPUs (AMD EPYC).", "Our DFT code, RPA@r²SCAN dielectric matrix at one q-point with its ground state (12 atoms, 4 k-points, 1,373 empty bands, 150 eV screening cutoff): 73 s on 16 vCPUs (AMD EPYC).", "Our DFT code, DD-RSH-CAM single point (12 atoms, 60 k-points): 3.5 min on 16 vCPUs (AMD EPYC).", "Our DFT code, r²SCAN single point, 2 runs (12 atoms): 11 s (36 k-points) and 65 s (120 k-points) on 4 vCPUs.", "Our DFT code, r²SCAN single point with band energies (12 atoms, 72 k-points, bands at 84 k-points): 24 s on 16 vCPUs (AMD EPYC).", "Our DFT code, r²SCAN single point with band energies, 2 runs (12 atoms, bands at 4 k-points): 29 s (64 k-points) and 42 s (72 k-points) on 4 vCPUs.", "Our DFT code, HSE06 single point (12 atoms, 60 k-points): 2.4 min on 16 vCPUs (AMD EPYC).", "Our DFT code, r²SCAN DFPT Γ-point phonons, permittivity and Born charges with their ground state (12 atoms, 120 k-points, further k-points of its own for the field's response): 3.2 min on 16 vCPUs (AMD EPYC).", "pydefect, finite-size charge corrections, 11 runs: 2 s each on 4 vCPUs, summing to 22 s.", "Its runs, timed or not, include those on the perfect crystal, and the semilocal search for the defect's structures."]}}